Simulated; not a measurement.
{"formula": "Pd6Ag5Sn", "space_group": "P2/m", "property": "relaxed structure and formation energy", "method": {"name": "r²SCAN", "program": "dft", "known_error": "On alloys and other crystals with few anions or none in our tests, it missed measured formation enthalpies by 0.05 eV per atom and volumes by 1.5% on average. Its competing phases and elements may have used any of our builds. Put on one zero, their energies agreed within 0.13 meV per atom in nine of ten, but about one magnetic run in fifty ended in another state."}, "notes": ["A learned potential took the relaxation's first steps, and DFT finished it. No distortion of lower symmetry was looked for, except any that an order of spins or orbitals brings, so the crystal may be unstable against one.", "In our tests the cohesive energies of 22 transition metals missed by 0.4 eV per atom on average, and a compound carries its elements' errors in proportion.", "The states at the Fermi level are averaged over about 0.1 eV.", "A label such as Pd1 counts that element's sites, in the structure's order.", "The formation energy is relative to fcc Pd (ferromagnetic in r²SCAN, unlike the real metal; the moments lower that metal by about 10 meV per Pd atom), fcc Ag and grey Sn.", "Our list of phases has no other structure of this formula, so none was compared.", "r²SCAN puts grey tin, the reference for Sn, about 0.1 eV per atom too far below white tin, the metal (against the real difference in Mehl et al., arXiv:2010.07168). So a metal's formation energy can be about 0.1 eV too high for each Sn atom, as our fit to measured intermetallics also finds, with a wide scatter. That changes its energy above the hull only where elemental Sn is a competing phase."], "structure": {"cell": {"a": 4.664, "b": 6.061, "c": 7.016, "beta": 100.26}, "sites": [["Pd", "2i", 0, 0.2577, 0], ["Pd", "4o", 0.35, 0.2529, 0.6753], ["Ag", "1d", 0.5, 0, 0], ["Ag", "2m", 0.1558, 0, 0.3372], ["Ag", "2n", 0.1572, 0.5, 0.3442], ["Sn", "1e", 0.5, 0.5, 0]], "relaxed_in": "r²SCAN", "before_relaxation": {"source": "a calculated one from the Alexandria database", "space_group": "P2/m", "cell": {"a": 4.761, "b": 6.042, "c": 7.076, "beta": 98.54}, "sites": [["Pd", "2i", 0, 0.2561, 0], ["Pd", "4o", 0.3483, 0.2527, 0.6742], ["Ag", "1d", 0.5, 0, 0], ["Ag", "2m", 0.157, 0, 0.3366], ["Ag", "2n", 0.1571, 0.5, 0.3426], ["Sn", "1e", 0.5, 0.5, 0]]}}, "values": {"formation_energy_eV_per_atom": -0.204, "energy_above_hull_meV_per_atom": 19, "cohesive_energy_eV_per_atom": 3.72, "band_gap_eV": 0.0, "states_at_fermi_level_per_eV_per_atom": 0.22, "unenhanced_sommerfeld_coefficient_mJ_per_K2_per_mol_of_atoms": 0.52, "density_g_per_cm3": 11.03, "volume_Å3_per_atom": 16.26, "magnetic_order": "none", "formation_energy_with_spin_orbit_eV_per_atom": -0.201, "band_gap_with_spin_orbit_eV": 0.0, "states_at_fermi_level_with_spin_orbit_per_eV_per_atom": 0.22, "dimensions_of_bonding": 3, "is_polar": false, "nearest_neighbours_Å": {"Pd–Sn": 2.71, "Pd–Ag": 2.73}, "neighbours": {"Pd1": "2 Sn at 2.76 Å, 6 Ag (4 at 2.81 and 2 at 2.82 Å) and 4 Pd (1 at 2.94, 2 at 3.03 and 1 at 3.12 Å)", "Pd2": "1 Sn at 2.71 Å, 7 Ag at 2.73 to 2.83 Å and 4 Pd at 3.00 to 3.07 Å", "Ag1": "8 Pd (4 at 2.73 and 4 at 2.81 Å), 2 Sn at 3.03 Å and 2 Ag at 3.09 Å", "Ag2": "8 Pd at 2.78 to 2.83 Å and 4 Ag (1 at 2.92, 2 at 3.03 and 1 at 3.09 Å)", "Ag3": "8 Pd (2 at 2.77, 4 at 2.78 and 2 at 2.81 Å), 3 Ag (1 at 2.84 and 2 at 3.03 Å) and 1 Sn at 3.12 Å", "Sn": "8 Pd (4 at 2.71 and 4 at 2.76 Å) and 4 Ag (2 at 3.03 and 2 at 3.12 Å)"}, "lowest_mixture_of_other_formulas": [{"formula": "Pd5Ag2Sn", "space_group": "I4/mmm", "share_of_atoms": 0.667, "formation_energy_eV_per_atom": -0.297, "structure_is_from": "Alexandria"}, {"formula": "PdAg3", "space_group": "P4/mmm", "share_of_atoms": 0.333, "formation_energy_eV_per_atom": -0.075, "structure_is_by_analogy": true}], "energy_above_that_mixture_meV_per_atom": 19}, "notes_on_the_results": {"notes": ["The values with spin–orbit coupling rest on a further run, with no atom moved. All the others leave it out. The coupling's change in the states at the Fermi level is only rough, above all near a band's edge, since its tetrahedra aren't corrected for the bands' curvature.", "The hull is built from a list of measured and predicted phases of these elements, in the same method. Most of those were relaxed by a learned potential and then loosely by DFT, which in a few left the potential's cell as it was. Where a further search of such a phase's structure and magnetic order ended lower and lowers the hull, that result counts.", "The relaxed crystal is itself among the listed phases, one from Alexandria.", "No lower state came from starting with parallel spins."]}, "run_times": {"relaxation_and_ground_state": ["The learned potential PET-MAD, first guess at the structure, which DFT may not use (12 atoms): 10 s on 4 vCPUs (AMD EPYC).", "r²SCAN single point, 2 runs (12 atoms): 19 s (48 k-points, spin-polarised) and 19 s (180 k-points, light settings) on 4 vCPUs (AMD EPYC).", "r²SCAN single point, 3 runs (12 atoms): from 13 s (180 k-points, spin-polarised, light settings) to 16 s (432 k-points) on 16 vCPUs (AMD EPYC), summing to 44 s.", "r²SCAN relaxation, 2 runs (12 atoms, 6 steps): 20 s (192 k-points) and 36 s (432 k-points) on 16 vCPUs (AMD EPYC).", "r²SCAN single point with band energies (12 atoms, 250 k-points, bands at 348 k-points): 13 s on 16 vCPUs (AMD EPYC).", "r²SCAN single point with density of states (12 atoms, 112 k-points, 896-point k-mesh for the density of states): 14 s on 16 vCPUs (AMD EPYC).", "r²SCAN+SOC single point with density of states (12 atoms, 112 k-points, 896-point k-mesh for the density of states): 63 s on 16 vCPUs (AMD EPYC).", "Together these used 54 vCPU-minutes."]}}